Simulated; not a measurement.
{"formula": "Ba2NiSi3", "space_group": "P-62m", "property": "phonon-limited electrical resistivity", "method": {"name": "Harmonic phonons and their coupling to the electrons by linear response in r²SCAN, without spin–orbit coupling, and then the Boltzmann equation, whose result our own script scales to the converged plasma energy", "program": "dft", "known_error": "In our tests it gave 0.35 to 1.6 times the measured resistivities of 37 compounds, and typically 0.85 times."}, "notes": ["The mesh of phonons stands for a supercell 11 Å wide. The electrons' smearing of 0.4 eV, with which the phonons were calculated, can hide a weak charge-density wave. For the sums over the Fermi surface, the phonons and their coupling were interpolated onto a much denser mesh.", "The resistivity that is given without an axis is the inverse of the conductivity's mean over directions, the mean free path is a mean too, and the plasma energy a root mean square.", "In our tests on 20 superconductors, λ in r²SCAN was typically 1.5 times the value inferred from experiment."], "caution": "Some of these results are doubtful; see the notes after them.", "structure": {"cell": {"a": 11.429, "c": 3.89}, "sites": [["Ba", "3f", 0.2874, 0, 0], ["Ba", "3f", 0.6178, 0, 0], ["Ni", "1a", 0, 0, 0], ["Ni", "2c", "1/3", "2/3", 0], ["Si", "3g", 0.8777, 0, 0.5], ["Si", "6k", 0.2207, 0.5381, 0.5]], "relaxed_in": "r²SCAN", "starting_structure": "a measured one from the Crystallography Open Database"}, "values": {"resistivity_300K_microohm_cm": 53, "resistivity_by_axis_300K_microohm_cm": {"a": 240, "c": 21}, "resistivity_rise_300K_percent_per_K": 0.37, "resistivity_77K_microohm_cm": 9.0, "resistivity_of_8nm_wire_along_best_of_three_axes_300K_microohm_cm": 24, "current_weighted_mean_free_path_300K_nm": 5.1, "drude_lifetime_300K_fs": 13, "electronic_thermal_conductivity_by_wiedemann_franz_300K_W_per_m_K": 14, "plasma_energy_eV": 2.7, "plasma_energy_by_axis_eV": {"a": 1.4, "c": 4.3}, "root_mean_square_fermi_speed_1e6_m_per_s": 0.4, "states_of_both_spins_at_fermi_level_per_eV_per_atom": 0.43, "electron_phonon_coupling_lambda": 0.38, "transport_electron_phonon_coupling": 0.35, "phonon_energy_below_which_half_of_the_transport_coupling_lies_meV": 11, "phonon_energy_below_which_half_of_the_resistivity_at_77K_lies_meV": 9.5}, "ground_state": {"method": "r²SCAN", "program": "dft", "energy_above_hull_meV_per_atom": 2, "magnetic_order": "none"}, "notes_on_the_results": {"notes": ["In μΩ cm, the resistivity is 1207 times the transport coupling, λ_tr, over the square of the plasma energy in eV, times 0.95 for how fully 300 K excites the phonons, and times 0.97 for the rest: the current favours the states that scatter least, and the bands change within kT of the Fermi level. The rise with temperature and the value at 77 K are by Ziman's formula, which at 77 K lay 10 to 80% above the full Boltzmann equation in our tests.", "The wire is a square one along c, the best of three directions at right angles, whose walls scatter every electron diffusely. Wires in other directions may differ: in our two tests on cubic metals, they gave up to 7% more in NiAl, and about twice as much in ReO₃.", "The mean free path isn't scaled to the converged plasma energy, and its convergence with the mesh for the Fermi surface wasn't checked. With an eighth of the points on the mesh for the Fermi surface, the resistivity comes out within 1%, and the wire's differs by 1%. The full mesh's density of states is within 3% of the converged one. The phonons' own mesh wasn't refined. The phonons were calculated directly at none of the wavevectors that would double the primitive cell, so an instability there could be missed."]}, "run_times": {"this_property": ["r²SCAN single point, 2 runs (18 atoms): 16 s (24 k-points) and 37 s (325 k-points) on 4 vCPUs (Intel Xeon 6975P-C).", "r²SCAN relaxation (18 atoms, 160 k-points, 2 steps): 14 s on 16 vCPUs (AMD EPYC).", "r²SCAN DFPT electron–phonon coupling with its ground state, Boltzmann resistivity and Eliashberg equations (18 atoms, 81 k-points, 3-point q-mesh, 1,536-point fine k- and q-mesh): 80 min on 60 vCPUs (Intel Xeon).", "Together these used 80 vCPU-hours."]}}